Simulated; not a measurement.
{"property": "formation energy and charge levels of a defect in a 2D semiconductor or insulator", "host": "monolayer h-BN (honeycomb)", "formula": "BN", "defect": "S on a site of N", "symbol": "S_N", "series": ["Atoms on a site of N, in monolayer h-BN, with what is put in changing", "Monolayers with S on the site of an anion, with the host changing"], "method": "Plane-wave PAW DFT in our DFT code, on a free-standing monolayer that repeats only in its plane, with no symmetry and no vibrations. r²SCAN+rVV10 made 53 rough relaxations in a cell of 50 sites at one k-point, from different sites, remade bonds, random moves and net spins, and from the lowest neutral shapes among 120 relaxations in the learned potential PET-MAD and in another. r²SCAN+rVV10 relaxed the lowest few at each charge in the main cell of 162 sites at Γ, and HSE06, which has no dispersion here, relaxed the lowest few of those, and each charge's shape at the next. r²SCAN+rVV10 also tried HSE06's lowest. rev-vdW-DF2 relaxed only r²SCAN+rVV10's lowest, or failing that HSE06's. Each of these three functionals has its own lattice, which is held. Forces were brought under 0.025 eV/Å. The charges from −2 to +2 were tried. The screened hybrid is a single point on HSE06's structure. It is r²SCAN with a share of exact exchange that follows the sheet's calculated screening, from 18% at short range to 100% at long range. Spin–orbit coupling is only in the values that name it, which are single points with any moment along the normal. Each listed charge's lowest state in the main cell was tested by our DFT code's search for lower electronic states. A charged cell is corrected to a lone defect by our own form of the dielectric-slab correction (after Komsa and others, Phys. Rev. X 4, 031044), with r²SCAN+rVV10's static polarisabilities and the far atoms' potentials.", "lab_check_and_known_error": "This kind missed its lab check for levels, sites and ionisation energies, and passed it for the type of doping. The levels were measured by tunnelling in Mo and W dichalcogenides on substrates, while these sheets are free, and are themselves uncertain by 0.1 to 0.35 eV. With spin–orbit shifts added, HSE06's one-electron levels missed 21 measured depths by 0.30 eV on average (14% of the gap, against a mark of 10%), mostly by being shallower, and ordered 87% of clearly different pairs rightly. Its charge transition levels missed 12 by 0.29 eV (15%), the screened hybrid's by 0.27 (14%), and both ordered only 55% rightly. HSE06 had the measured type of doping in 24 of 26 cases, and the site, shape or spin in 10 of 14, some of them measured on thicker crystals, and two hosts' ionisation energies missed by 3% on average. Before doubtful measurements were set aside those were 25 of 29, 10 of 15 and, for three hosts, 6%. No formation energy was checked against a measurement. In r²SCAN+rVV10, and mostly in Mo and W dichalcogenides, a cell about twice as large moved formation energies and levels by 0.02 eV on average (under 1% of the mean energy or gap), though a shallow carrier's can move by 0.2. In that functional VASP repeated 49 formation energies to 0.02 eV on average (0.7% of their mean size), and 99 levels to under 0.01 eV (0.3% of the gap). In 59 cases from across this kind, a search with three times the starts found an HSE06 state that was over 0.1 eV lower (4% of a typical gap) at 10 of 195 charges, by up to 0.85 eV, though at none in a Mo or W dichalcogenide.", "definitions": "A defect counts as named while its guests stay near their sites and no other atom leaves its own by most of a bond. Other defects of the same atoms, such as swaps, weren't searched in full. Charge transition levels are thermodynamic, between the lowest shapes and spins found at each charge, and include the weakly screened energy of charging a sheet in vacuum. Of the band gaps, only the screened hybrid's and G₀W₀'s have that energy too, so a level just beyond another method's edge (a negative depth) can be inside a free sheet's gap. The screened hybrid's depths can be a few tenths of an eV too large, as its gap is mostly wider than G₀W₀'s and lacks spin–orbit coupling. A substrate or a dielectric would narrow the gap, and make donors and acceptors shallower. A carrier spreads over the cell if its mean weight on the outer half of the atoms is over 60% of that on all. A charge that is only such a carrier isn't counted, and a method that doesn't hold a charge has no value for its levels. A defect that is positive at mid-gap acts as a donor, and one that is negative as an acceptor, while a neutral one may still be a deep trap. There two charges are given where a level lies within 0.1 eV, and a neutral defect's spread carrier counts as given up. The screening length is 2π times the in-plane polarisability. One-electron levels are Kohn–Sham eigenvalues above that method's valence band, aligned by the far atoms with no charge correction. They're among the ten bands on either side of the last filled one, less those that spread over the cell. Without spin or spin–orbit coupling each holds two electrons. HSE06's solid reservoirs have r²SCAN+rVV10's cells, which are scaled to its own minimum unless they hold layers, chains or molecules. In a limit that is rich in one of the host's elements, the monolayer sets the other's, and no further compound is considered. A method in which the monolayer is unstable against its elements has no such limits. Heights count from the bent sheet, and nearest atoms are in Å from the defect's middle, with z along the normal. Moments are Hirshfeld's. A small v is a vacancy.", "notes": ["The bottom of this sheet's conduction band is a weakly bound state near the vacuum level, so depths from it are less sure.", "S_N(+1) bends or strains the whole cell, so its energy depends on the cell's size.", "At the charge +2, r²SCAN+rVV10 didn't hold a further hole at the defect.", "At the charge -2, r²SCAN+rVV10 didn't hold a further electron at the defect."], "host_values": {"lattice_constants_Å": {"HSE06": [2.495], "r²SCAN+rVV10": [2.499], "rev-vdW-DF2": [2.509]}, "bonds_in_HSE06_Å": {"B–N": [1.44]}, "band_gap_eV": {"HSE06": 5.67, "screened hybrid": 7.72, "r²SCAN+rVV10": 5.21, "rev-vdW-DF2": 4.36, "r²SCAN+rVV10 with spin–orbit coupling": 5.21, "G₀W₀ from r²SCAN, on HSE06's structure": 7.34}, "valence_band_from_the_vacuum_eV": {"HSE06": -6.57, "screened hybrid": -7.85, "r²SCAN+rVV10": -6.04, "rev-vdW-DF2": -5.97, "r²SCAN+rVV10 with spin–orbit coupling": -6.04}, "static_screening_length_in_r²SCAN+rVV10_Å": 8.6, "formation_energy_eV_per_formula_unit": {"HSE06": -2.67, "r²SCAN+rVV10": -2.69, "rev-vdW-DF2": -2.55}}, "formation_energy_when_neutral_eV": {"caution": "Some of these results are doubtful; see the notes after them.", "from α-S and N₂ gas": {"HSE06": 4.93, "r²SCAN+rVV10": 4.98, "rev-vdW-DF2": 4.78}, "on the two limits": "They are lower bounds, since a guest's own compounds with the host's elements may form first, which can raise them by several eV.", "B-rich, with S from α-S": {"HSE06": 2.26, "r²SCAN+rVV10": 2.29, "rev-vdW-DF2": 2.23}, "N-rich, with S from α-S": {"HSE06": 4.93, "r²SCAN+rVV10": 4.98, "rev-vdW-DF2": 4.78}, "notes_on_the_results": {"caution": ["The defect bends or strains the whole cell, so its energies depend on the cell's size, and a substrate would change them."]}}, "charge_with_the_Fermi_level_at_mid_gap": {"HSE06": "+1", "screened hybrid": "+1", "r²SCAN+rVV10": "+1 or 0", "rev-vdW-DF2": "+1"}, "charges_stable_within_the_gap": {"HSE06": [1, 0, -1], "screened hybrid": [1, 0, -1]}, "charge_transition_levels": [{"transition": "(+1/0)", "from_the_vacuum_eV": {"HSE06": -3.29, "screened hybrid": -3.33, "r²SCAN+rVV10": -3.35, "rev-vdW-DF2": -3.61, "r²SCAN+rVV10 with spin–orbit coupling": -3.35}, "above_the_valence_band_eV": {"HSE06": 3.27, "screened hybrid": 4.52, "r²SCAN+rVV10": 2.69, "rev-vdW-DF2": 2.36, "r²SCAN+rVV10 with spin–orbit coupling": 2.69}, "below_the_conduction_band_eV": {"HSE06": 2.39, "screened hybrid": 3.2, "r²SCAN+rVV10": 2.52, "rev-vdW-DF2": 2.0, "r²SCAN+rVV10 with spin–orbit coupling": 2.52}}, {"transition": "(0/-1)", "from_the_vacuum_eV": {"HSE06": -1.78, "screened hybrid": -1.74, "r²SCAN+rVV10": -1.74, "rev-vdW-DF2": -2.07, "r²SCAN+rVV10 with spin–orbit coupling": -1.74}, "above_the_valence_band_eV": {"HSE06": 4.79, "screened hybrid": 6.11, "r²SCAN+rVV10": 4.3, "rev-vdW-DF2": 3.91, "r²SCAN+rVV10 with spin–orbit coupling": 4.3}, "below_the_conduction_band_eV": {"HSE06": 0.88, "screened hybrid": 1.61, "r²SCAN+rVV10": 0.9, "rev-vdW-DF2": 0.46, "r²SCAN+rVV10 with spin–orbit coupling": 0.9}}], "agreement_of_the_methods": "HSE06, r²SCAN+rVV10 and rev-vdW-DF2 agree on the sign of the formation energy from the elements, and span 0.20 eV, or 4% of the largest. HSE06, screened hybrid, r²SCAN+rVV10 and rev-vdW-DF2 agree on its charge at mid-gap, though a level lies close to there. From the vacuum, the 4 functionals' (+1/0) levels span 0.32 eV, or 6% of HSE06's gap. From the vacuum, the 4 functionals' (0/-1) levels span 0.33 eV, or 6% of HSE06's gap.", "states": [{"charge": 1, "method": "HSE06", "net_spin_μB": 0, "structure": "One S lies 1.07 Å along the normal from a site of N, with 3 B at 1.86 Å. The sheet bends by 0.8 Å across the cell.", "Bader_charges_e": ["S -1.27"], "one_electron_levels_in_the_gap_eV": {"HSE06": ["4.20: empty, 70% on B, 18% on N, 12% on S", "5.04 (×2): empty, 67% on B, 20% on N, 12% on S", "5.53: empty, 50% on B, 43% on N, 7% on S", "5.62 (×2): empty, 68% on B, 24% on N, 9% on S"], "r²SCAN+rVV10 with spin–orbit coupling": ["3.45 (×2): empty", "4.27 (×4): empty", "4.87 (×4): empty", "5.04 (×2): empty", "5.16 (×2): empty"]}, "charge_correction_eV": 0.9, "nearest_atoms": ["S 0.00 0.00 -1.76", "B 0.00 -1.64 -0.87", "B -1.42 0.82 -0.88", "B 1.42 0.82 -0.88", "N -1.27 2.20 -0.62", "N 1.27 -2.20 -0.62", "N 2.54 0.01 -0.62", "N -2.54 0.01 -0.62", "N -1.26 -2.20 -0.62", "N 1.27 2.20 -0.62", "B 2.52 -1.45 -0.56", "B -2.52 -1.45 -0.56", "B 0.00 2.91 -0.56"]}, {"charge": 0, "method": "HSE06", "net_spin_μB": 1, "structure": "One S lies 1.29 Å along the normal from a site of N, with 3 B at 1.90 Å. The sheet bends by 0.6 Å across the cell.", "largest_moments_μB": ["S 0.19", "B 0.16", "B 0.16", "B 0.16"], "Bader_charges_e": ["S -1.40"], "one_electron_levels_in_the_gap_eV": {"HSE06": ["3.46: up, filled, 65% on B, 18% on N, 17% on S", "4.81: down, empty, 69% on B, 16% on N, 15% on S"], "r²SCAN+rVV10 with spin–orbit coupling": ["3.06: filled", "4.11: empty", "5.03 (×2): empty"]}, "nearest_atoms": ["S 0.00 0.00 -1.82", "B 0.00 -1.51 -0.66", "B -1.31 0.76 -0.68", "B 1.31 0.76 -0.68", "N -1.26 -2.17 -0.45", "N 1.26 -2.17 -0.45", "N 2.51 0.00 -0.46", "N -2.51 0.00 -0.46", "N -1.25 2.18 -0.47", "N 1.25 2.18 -0.48", "B -2.51 -1.44 -0.41", "B 2.51 -1.44 -0.41", "B 0.00 2.90 -0.44"]}, {"charge": -1, "method": "HSE06", "net_spin_μB": 0, "structure": "One S lies 1.59 Å along the normal from a site of N, with 3 B at 1.98 Å. The sheet bends by 0.3 Å across the cell.", "Bader_charges_e": ["S -1.24"], "one_electron_levels_in_the_gap_eV": {"HSE06": ["0.45: filled, 85% on N, 15% on B", "0.52 (×2): filled, 57% on N, 25% on S, 18% on B", "3.20: filled, 61% on B, 23% on S, 16% on N"], "r²SCAN+rVV10 with spin–orbit coupling": ["0.45 (×2): filled", "0.52 (×4): filled", "2.98 (×2): filled"]}, "charge_correction_eV": 0.94, "nearest_atoms": ["S 0.00 0.00 -1.83", "B 0.00 -1.31 -0.34", "B 1.13 0.65 -0.34", "B -1.13 0.65 -0.34", "N -1.22 2.13 -0.18", "N 1.24 -2.12 -0.18", "N 1.22 2.13 -0.18", "N -1.24 -2.12 -0.18", "N 2.46 -0.01 -0.18", "N -2.46 -0.01 -0.18", "B 0.00 2.87 -0.15", "B 2.49 -1.44 -0.16", "B -2.49 -1.44 -0.16"]}], "lowest_neutral_shapes_of_the_search": [{"method": "r²SCAN+rVV10, roughly, in the small cell", "above_the_lowest_eV": 0.0, "net_spin_μB": 1, "structure": "One S lies 1.29 Å along the normal from a site of N, with 3 B at 1.90 Å. The sheet bends by 0.3 Å across the cell."}, {"method": "r²SCAN+rVV10, roughly, in the small cell", "above_the_lowest_eV": 2.32, "net_spin_μB": 1, "structure": "One S lies 2.25 Å along the normal and 0.80 Å sideways from a site of N, with 1 B at 1.83 Å. From it, that site's other neighbours are 2 B at 3.19 Å. Around a taken site of N, B–B has closed from 2.50 to 2.10 Å. The sheet bends by 0.4 Å across the cell."}], "run_times": ["r²SCAN+rVV10 single point in our DFT code (50 atoms): 9 s on 4 vCPUs (AMD EPYC).", "r²SCAN+rVV10 rough relaxations of the search, up to eight in turn, in our DFT code, 12 runs (50 atoms): 21 to 1,489 s each on 4 vCPUs (AMD EPYC, Intel Xeon).", "relaxations with a learned potential, and not DFT (50 atoms): 9 s on one shared H100.", "relaxations with the learned potential PET-MAD, and not DFT (50 atoms): 74 s on 16 vCPUs (Intel Xeon).", "r²SCAN+rVV10 single point in our DFT code, 5 runs (162 atoms): 28 to 54 s each on 16 vCPUs (AMD EPYC).", "r²SCAN+rVV10 relaxation in our DFT code, 5 runs (162 atoms): 55 to 987 s each on 16 vCPUs (AMD EPYC, Intel Xeon).", "HSE06 single point in our DFT code (162 atoms): 16 s on one H200.", "HSE06 relaxation in our DFT code, 6 runs (162 atoms): 12 to 27 s each on one H200.", "HSE06 relaxation in our DFT code (162 atoms): 19 s on one H100.", "HSE06 search for a lower electronic state in our DFT code, 2 runs (162 atoms): 27 to 28 s each on one H200.", "r²SCAN+rVV10 search for a lower electronic state in our DFT code, 3 runs (162 atoms): 72 to 154 s each on 16 vCPUs (AMD EPYC).", "screened hybrid single point in our DFT code (162 atoms): 33 s on one H200.", "screened hybrid single point with a search for a lower electronic state in our DFT code, 3 runs (162 atoms): 35 to 76 s each on one H200.", "rev-vdW-DF2 single point in our DFT code (162 atoms): 27 s on 16 vCPUs (AMD EPYC).", "rev-vdW-DF2 relaxation with a search for a lower electronic state in our DFT code, 3 runs (162 atoms): 64 to 166 s each on 16 vCPUs (AMD EPYC).", "r²SCAN+rVV10 spin–orbit single point in our DFT code (162 atoms): 14 s on one H200.", "r²SCAN+rVV10 spin–orbit single point with a search for a lower electronic state in our DFT code, 3 runs (162 atoms): 10 to 20 s each on one H200.", "HSE06 search for a lower electronic state in our DFT code (162 atoms): 32 s on one H100."]}